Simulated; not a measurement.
{"material": "amorphous BeO on Si", "family": "amorphous insulators on silicon, germanium and other cubic channels", "design": {"channel": "Si", "host": "Be", "guest": null, "share": 0.2, "nitrogen": 0}, "what": "one periodic stack of amorphous BeO and Si(001), with two interfaces", "formula": "Be84O100Si88", "method": "A stack is periodic, with two abrupt interfaces on Si(001), and has no native oxide, interlayer, hydrogen or fixed charge. The insulator has just enough extra anions to take the electrons of the faces' cut bonds. The insulator was melted and quenched between the faces by the learned potential PET-MAD, with every mass set to 25 u, under restraints that keep the channel whole, its back bonds free of anions, the anions apart and the film unpolarised. Then r²SCAN relaxed it for up to about eight steps at one k-point, with the channel's inner planes held, and lined up the two sides by the potentials at their atoms. The insulator's edges are medians over 6 cells of the glass alone, which PET-MAD quenched and r²SCAN relaxed. They are from PBE0 with 1/ε∞ of exact exchange, in one snapshot of PET-MAD's zero-point and 300 K vibrations. The channel's edges are HSE06's at r²SCAN's lattice, with the valence edge raised as spin–orbit coupling raises r²SCAN's. The code is our DFT code, but for the channel's lattice and spin–orbit shift and the glass's ε∞, which are VASP's.", "check_against_measurements": {"summary": "This method failed its check, against internal photoemission from one group on 12 channels and photoemission from seven groups on silicon. Between channels, a change in the insulator's conduction edge over the channel's valence edge was 0.68 eV off (root mean square), where 0.5 was allowed and predicting no change gives 0.70. A change of insulator was 0.69 eV off for electrons, against 0.64, and 0.87 for holes, against 0.92. Without silica, both were about twice as far off as predicting no change. Against internal photoemission, the conduction edges of insulators other than silica lay 0.5 eV too low on silicon, on average, and 0.5 eV too high on germanium. Barriers for holes were 0.7 eV too high on average, and Al₂O₃'s and HfO₂'s on silicon 0.9 to 2.3 eV too high. Nine of the alloy channels weren't compared, SiGe among them. The channel's gap, which the barrier for electrons subtracts, is unchecked, as are the density, the permittivity and the bonds.", "properties": {}}, "caveats": ["The potential feels no long-range field, and it sets where the ions near the interface end up, and so the interface's dipole. Melting eight pairs again in r²SCAN moved their mean barriers by up to 0.7 eV, and the standard errors leave that out.", "A stack has a gap if r²SCAN gives it over 0.3 eV at its one k-point. The others are averaged in, and the mean is unsound if they are the majority.", "By our own rule, a cell is partly crystallised if its cations' strongest Bragg peak is over half a perfect crystal's. Glassy ones have 0.15 to 0.4 of it, and some lie between.", "The hybrid's gaps of these glasses can miss those of real films by about 2 eV either way. Silica's is 9.9 eV against a measured 8.9 (Afanas'ev and Stesmans, 2000)."], "this_stack": {"electron_barrier_ev": 3.244, "hole_barrier_ev": 3.974, "r2scan_gap_at_one_k_point_ev": 1.216}, "mean_of_all_stacks": {"electron_barrier_ev": 2.825, "hole_barrier_ev": 4.393, "percent_with_a_gap": 90.0}, "partly_crystallised": false, "strongest_bragg_peak_of_the_cations": 0.174, "mean_atom_of_the_channel_faces": {"bonds_to_insulator_anions": 2.0, "bonds_to_insulator_cations": 0.062, "bonds_along_the_face": 0.0, "share_with_under_four_bonds": 0.0}, "largest_force_left_ev_angstrom": 0.046, "quench_ps": 15.0, "structure_from_learned_potential": {"lattice_angstrom": [[10.88, 0.0, 0.0], [0.0, 10.88, 0.0], [0.0, 0.0, 29.432]], "sites_fractional": [["Si", 0.0257, 0.0093, 0.4622], ["Si", 0.2228, 0.2226, 0.4629], ["Si", 0.9843, 0.4835, 0.4559], ["Si", 0.2651, 0.7785, 0.466], ["Si", 0.4645, 0.9898, 0.4598], ["Si", 0.7804, 0.274, 0.4651], ["Si", 0.5267, 0.5141, 0.4615], ["Si", 0.7161, 0.7344, 0.4652], ["Si", 0.1235, 0.3674, 0.4142], ["Si", 0.363, 0.1258, 0.4128], ["Si", 0.1309, 0.8758, 0.4142], ["Si", 0.3741, 0.6262, 0.421], ["Si", 0.6352, 0.3756, 0.4162], ["Si", 0.879, 0.1232, 0.4194], ["Si", 0.6142, 0.8764, 0.4178], ["Si", 0.8693, 0.6332, 0.418], ["Si", 0.9967, 0.2457, 0.369], ["Si", 0.2483, 0.9992, 0.3667], ["Si", 0.9998, 0.7508, 0.3707], ["Si", 0.251, 0.5012, 0.3717], ["Si", 0.5013, 0.2508, 0.3712], ["Si", 0.748, 0.0001, 0.3726], ["Si", 0.4958, 0.748, 0.3706], ["Si", 0.7532, 0.5028, 0.3694], ["Si", 0.125, 0.125, 0.3234], ["Si", 0.375, 0.375, 0.3234], ["Si", 0.125, 0.625, 0.3234], ["Si", 0.375, 0.875, 0.3234], ["Si", 0.625, 0.125, 0.3234], ["Si", 0.875, 0.375, 0.3234], ["Si", 0.625, 0.625, 0.3234], ["Si", 0.875, 0.875, 0.3234], ["Si", 0.0, 0.0, 0.2772], ["Si", 0.25, 0.25, 0.2772], ["Si", 0.0, 0.5, 0.2772], ["Si", 0.25, 0.75, 0.2772], ["Si", 0.5, 0.0, 0.2772], ["Si", 0.75, 0.25, 0.2772], ["Si", 0.5, 0.5, 0.2772], ["Si", 0.75, 0.75, 0.2772], ["Si", 0.125, 0.375, 0.231], ["Si", 0.375, 0.125, 0.231], ["Si", 0.125, 0.875, 0.231], ["Si", 0.375, 0.625, 0.231], ["Si", 0.625, 0.375, 0.231], ["Si", 0.875, 0.125, 0.231], ["Si", 0.625, 0.875, 0.231], ["Si", 0.875, 0.625, 0.231], ["Si", 0.0, 0.25, 0.1848], ["Si", 0.25, 0.0, 0.1848], ["Si", 0.0, 0.75, 0.1848], ["Si", 0.25, 0.5, 0.1848], ["Si", 0.5, 0.25, 0.1848], ["Si", 0.75, 0.0, 0.1848], ["Si", 0.5, 0.75, 0.1848], ["Si", 0.75, 0.5, 0.1848], ["Si", 0.125, 0.125, 0.1386], ["Si", 0.375, 0.375, 0.1386], ["Si", 0.125, 0.625, 0.1386], ["Si", 0.375, 0.875, 0.1386], ["Si", 0.625, 0.125, 0.1386], ["Si", 0.875, 0.375, 0.1386], ["Si", 0.625, 0.625, 0.1386], ["Si", 0.875, 0.875, 0.1386], ["Si", 0.0056, 0.9984, 0.0951], ["Si", 0.2515, 0.2481, 0.0907], ["Si", 0.0029, 0.5004, 0.0898], ["Si", 0.25, 0.7474, 0.0936], ["Si", 0.5032, 0.9996, 0.0911], ["Si", 0.7516, 0.2488, 0.0925], ["Si", 0.5065, 0.499, 0.0927], ["Si", 0.7533, 0.7413, 0.091], ["Si", 0.1316, 0.3761, 0.0433], ["Si", 0.3805, 0.1269, 0.0431], ["Si", 0.1273, 0.876, 0.0487], ["Si", 0.3799, 0.6257, 0.0494], ["Si", 0.635, 0.3787, 0.0448], ["Si", 0.883, 0.121, 0.0505], ["Si", 0.629, 0.8683, 0.0467], ["Si", 0.8816, 0.6242, 0.0398], ["Si", 0.9953, 0.249, 0.002], ["Si", 0.273, 0.9736, 0.0019], ["Si", 0.9832, 0.7859, 0.9995], ["Si", 0.2797, 0.4904, 0.0005], ["Si", 0.4862, 0.2806, 0.0007], ["Si", 0.7701, 0.9861, 0.0057], ["Si", 0.4834, 0.763, 0.0011], ["Si", 0.7869, 0.4666, 0.9948], ["O", 0.3527, 0.2252, 0.7229], ["O", 0.3438, 0.009, 0.8763], ["Be", 0.8947, 0.8316, 0.5272], ["O", 0.0033, 0.9935, 0.8965], ["Be", 0.6713, 0.188, 0.8022], ["O", 0.7729, 0.8959, 0.8855], ["Be", 0.1214, 0.2105, 0.6358], ["O", 0.6798, 0.5029, 0.7866], ["Be", 0.0017, 0.0867, 0.7007], ["Be", 0.98, 0.4361, 0.7322], ["Be", 0.4537, 0.1512, 0.6964], ["O", 0.4036, 0.2523, 0.8777], ["Be", 0.9377, 0.6297, 0.828], ["O", 0.1634, 0.9036, 0.5807], ["Be", 0.8346, 0.3368, 0.9283], ["O", 0.3804, 0.8721, 0.9887], ["O", 0.7632, 0.2192, 0.6666], ["O", 0.2047, 0.3133, 0.6529], ["Be", 0.9585, 0.5392, 0.6739], ["O", 0.8983, 0.419, 0.651], ["Be", 0.1836, 0.0328, 0.5984], ["Be", 0.8287, 0.0498, 0.7987], ["Be", 0.6102, 0.7702, 0.7506], ["Be", 0.2908, 0.9207, 0.9125], ["Be", 0.6629, 0.8593, 0.5525], ["Be", 0.9368, 0.4216, 0.602], ["O", 0.2559, 0.0302, 0.6473], ["Be", 0.9787, 0.4725, 0.8718], ["O", 0.0774, 0.7078, 0.7332], ["Be", 0.4454, 0.8413, 0.5954], ["Be", 0.7621, 0.5384, 0.6093], ["Be", 0.4755, 0.348, 0.9157], ["O", 0.48, 0.526, 0.7324], ["O", 0.9734, 0.3398, 0.7698], ["Be", 0.7587, 0.4456, 0.8244], ["Be", 0.4772, 0.274, 0.6036], ["Be", 0.1867, 0.5038, 0.9069], ["O", 0.1199, 0.1191, 0.4792], ["O", 0.8792, 0.8907, 0.9863], ["Be", 0.4496, 0.0994, 0.8851], ["Be", 0.6818, 0.0014, 0.8711], ["O", 0.9838, 0.7679, 0.8595], ["O", 0.6924, 0.0438, 0.8202], ["Be", 0.2385, 0.0553, 0.8433], ["Be", 0.1898, 0.6021, 0.82], ["Be", 0.6547, 0.1527, 0.9324], ["Be", 0.7654, 0.1131, 0.555], ["O", 0.8705, 0.0323, 0.7023], ["O", 0.8802, 0.3872, 0.4828], ["Be", 0.9135, 0.6716, 0.5998], ["O", 0.4774, 0.9664, 0.7853], ["O", 0.4866, 0.0189, 0.6882], ["Be", 0.7654, 0.5852, 0.7534], ["O", 0.7247, 0.2089, 0.5112], ["O", 0.1323, 0.8504, 0.6707], ["Be", 0.9904, 0.6831, 0.9132], ["Be", 0.1855, 0.0005, 0.7699], ["O", 0.0504, 0.1889, 0.9548], ["Be", 0.5548, 0.0528, 0.5758], ["Be", 0.3998, 0.8763, 0.7566], ["Be", 0.3106, 0.4424, 0.7886], ["Be", 0.874, 0.2516, 0.7905], ["Be", 0.7995, 0.8055, 0.8002], ["O", 0.8744, 0.144, 0.5849], ["Be", 0.2017, 0.7055, 0.9427], ["O", 0.9845, 0.9255, 0.5057], ["O", 0.6429, 0.8334, 0.6586], ["Be", 0.0912, 0.8255, 0.5472], ["Be", 0.4145, 0.5318, 0.8595], ["O", 0.2894, 0.1087, 0.7953], ["O", 0.6242, 0.6213, 0.4791], ["O", 0.6529, 0.7943, 0.8063], ["Be", 0.918, 0.8882, 0.8838], ["Be", 0.9452, 0.4488, 0.5348], ["O", 0.2835, 0.6707, 0.7018], ["Be", 0.3183, 0.2614, 0.6732], ["O", 0.5245, 0.2051, 0.8003], ["O", 0.1248, 0.9721, 0.8213], ["O", 0.9199, 0.1404, 0.8288], ["O", 0.878, 0.7897, 0.7024], ["Be", 0.7668, 0.3544, 0.6524], ["Be", 0.5397, 0.4873, 0.6241], ["Be", 0.5943, 0.9275, 0.6911], ["O", 0.4781, 0.4276, 0.5014], ["O", 0.45, 0.9831, 0.5967], ["O", 0.4664, 0.7546, 0.7475], ["Be", 0.2634, 0.2215, 0.764], ["Be", 0.4605, 0.2984, 0.8301], ["O", 0.7635, 0.3033, 0.8267], ["O", 0.9955, 0.3447, 0.5658], ["O", 0.3793, 0.3823, 0.985], ["O", 0.6786, 0.6641, 0.7196], ["O", 0.2411, 0.5705, 0.9556], ["O", 0.5179, 0.6149, 0.6478], ["O", 0.9929, 0.6514, 0.6442], ["O", 0.3403, 0.7768, 0.6219], ["O", 0.8674, 0.9196, 0.7831], ["Be", 0.17, 0.5875, 0.5224], ["Be", 0.3198, 0.4854, 0.5912], ["O", 0.7613, 0.6724, 0.6249], ["Be", 0.4342, 0.0942, 0.7916], ["Be", 0.7517, 0.7452, 0.6762], ["Be", 0.1957, 0.9774, 0.693], ["O", 0.2643, 0.9005, 0.7399], ["Be", 0.3358, 0.6553, 0.6506], ["O", 0.4415, 0.4116, 0.5992], ["Be", 0.0339, 0.0671, 0.8508], ["Be", 0.7801, 0.5797, 0.9028], ["O", 0.661, 0.6666, 0.8862], ["O", 0.7759, 0.1728, 0.7612], ["O", 0.851, 0.6909, 0.9264], ["O", 0.2841, 0.2849, 0.5057], ["Be", 0.538, 0.6171, 0.9128], ["Be", 0.7895, 0.146, 0.7103], ["O", 0.2721, 0.5083, 0.5421], ["Be", 0.0734, 0.2772, 0.91], ["O", 0.6687, 0.9114, 0.7369], ["O", 0.0677, 0.751, 0.9548], ["Be", 0.8465, 0.236, 0.8662], ["O", 0.2699, 0.5524, 0.8643], ["O", 0.2627, 0.5655, 0.7722], ["O", 0.9514, 0.334, 0.8891], ["O", 0.276, 0.7824, 0.9095], ["O", 0.8739, 0.5285, 0.5742], ["Be", 0.1851, 0.4499, 0.662], ["O", 0.6924, 0.0693, 0.973], ["O", 0.8867, 0.3475, 0.9832], ["O", 0.4424, 0.4334, 0.813], ["O", 0.215, 0.3379, 0.7899], ["Be", 0.218, 0.8485, 0.6254], ["O", 0.5282, 0.69, 0.9574], ["O", 0.0436, 0.5289, 0.5049], ["O", 0.4923, 0.4802, 0.9011], ["O", 0.6737, 0.4369, 0.6268], ["Be", 0.1041, 0.8291, 0.8348], ["Be", 0.1723, 0.5949, 0.7278], ["Be", 0.402, 0.041, 0.6411], ["Be", 0.8306, 0.9143, 0.7293], ["O", 0.8887, 0.5446, 0.7239], ["O", 0.8597, 0.6809, 0.7865], ["O", 0.5523, 0.1965, 0.571], ["O", 0.1176, 0.0617, 0.7281], ["Be", 0.5424, 0.4841, 0.7758], ["O", 0.26, 0.5393, 0.6331], ["Be", 0.9358, 0.6896, 0.7397], ["Be", 0.0142, 0.7631, 0.6778], ["Be", 0.8748, 0.1575, 0.6383], ["O", 0.0964, 0.4829, 0.7029], ["O", 0.2143, 0.9995, 0.9507], ["Be", 0.1963, 0.7853, 0.7152], ["Be", 0.5862, 0.7152, 0.8436], ["O", 0.2092, 0.7441, 0.8257], ["O", 0.758, 0.803, 0.5135], ["O", 0.7583, 0.4706, 0.9395], ["O", 0.0036, 0.1744, 0.6604], ["Be", 0.3464, 0.4047, 0.5174], ["Be", 0.6153, 0.7294, 0.623], ["Be", 0.2565, 0.2598, 0.884], ["Be", 0.0842, 0.395, 0.7963], ["O", 0.5653, 0.7796, 0.5756], ["Be", 0.3088, 0.7109, 0.8634], ["O", 0.4297, 0.2051, 0.6469], ["O", 0.0489, 0.5549, 0.9056], ["Be", 0.002, 0.2043, 0.5718], ["Be", 0.5577, 0.6039, 0.699], ["O", 0.6833, 0.9976, 0.5612], ["O", 0.1533, 0.1558, 0.8762], ["O", 0.7685, 0.2219, 0.9105], ["O", 0.5427, 0.2573, 0.9496], ["Be", 0.7492, 0.7693, 0.9063], ["Be", 0.5797, 0.1886, 0.5205], ["Be", 0.6186, 0.9435, 0.7881], ["O", 0.4542, 0.6757, 0.8542], ["O", 0.5796, 0.0686, 0.8962], ["Be", 0.3795, 0.636, 0.7414], ["O", 0.3688, 0.8831, 0.4804], ["O", 0.8458, 0.5293, 0.8559], ["O", 0.5179, 0.0805, 0.4974], ["O", 0.966, 0.7603, 0.562], ["O", 0.0548, 0.5244, 0.8194], ["Be", 0.0956, 0.0658, 0.9271], ["O", 0.1906, 0.3589, 0.9093], ["O", 0.1261, 0.1543, 0.587], ["O", 0.184, 0.7314, 0.5109]]}, "structure_after_r2scan": {"lattice_angstrom": [[10.88, 0.0, 0.0], [0.0, 10.88, 0.0], [0.0, 0.0, 29.432]], "sites_fractional": [["Si", 0.0239, 0.0088, 0.4608], ["Si", 0.2173, 0.2236, 0.462], ["Si", 0.9823, 0.4855, 0.4545], ["Si", 0.266, 0.7799, 0.4662], ["Si", 0.4601, 0.996, 0.4621], ["Si", 0.7769, 0.278, 0.4629], ["Si", 0.5295, 0.4997, 0.4622], ["Si", 0.7087, 0.7275, 0.4661], ["Si", 0.1203, 0.368, 0.4136], ["Si", 0.3614, 0.1279, 0.413], ["Si", 0.132, 0.8755, 0.4138], ["Si", 0.3736, 0.6203, 0.4237], ["Si", 0.6362, 0.3748, 0.4128], ["Si", 0.8757, 0.1226, 0.4196], ["Si", 0.6101, 0.8768, 0.4204], ["Si", 0.867, 0.636, 0.4182], ["Si", 0.9947, 0.2441, 0.3688], ["Si", 0.2491, 0.9996, 0.3665], ["Si", 0.9998, 0.7512, 0.3704], ["Si", 0.2508, 0.5007, 0.3718], ["Si", 0.4998, 0.2494, 0.3701], ["Si", 0.7455, 0.9975, 0.3729], ["Si", 0.4944, 0.7464, 0.372], ["Si", 0.7547, 0.505, 0.3683], ["Si", 0.125, 0.125, 0.3234], ["Si", 0.375, 0.375, 0.3234], ["Si", 0.125, 0.625, 0.3234], ["Si", 0.375, 0.875, 0.3234], ["Si", 0.625, 0.125, 0.3234], ["Si", 0.875, 0.375, 0.3234], ["Si", 0.625, 0.625, 0.3234], ["Si", 0.875, 0.875, 0.3234], ["Si", 0.0, 0.0, 0.2772], ["Si", 0.25, 0.25, 0.2772], ["Si", 0.0, 0.5, 0.2772], ["Si", 0.25, 0.75, 0.2772], ["Si", 0.5, 0.0, 0.2772], ["Si", 0.75, 0.25, 0.2772], ["Si", 0.5, 0.5, 0.2772], ["Si", 0.75, 0.75, 0.2772], ["Si", 0.125, 0.375, 0.231], ["Si", 0.375, 0.125, 0.231], ["Si", 0.125, 0.875, 0.231], ["Si", 0.375, 0.625, 0.231], ["Si", 0.625, 0.375, 0.231], ["Si", 0.875, 0.125, 0.231], ["Si", 0.625, 0.875, 0.231], ["Si", 0.875, 0.625, 0.231], ["Si", 0.0, 0.25, 0.1848], ["Si", 0.25, 0.0, 0.1848], ["Si", 0.0, 0.75, 0.1848], ["Si", 0.25, 0.5, 0.1848], ["Si", 0.5, 0.25, 0.1848], ["Si", 0.75, 0.0, 0.1848], ["Si", 0.5, 0.75, 0.1848], ["Si", 0.75, 0.5, 0.1848], ["Si", 0.125, 0.125, 0.1386], ["Si", 0.375, 0.375, 0.1386], ["Si", 0.125, 0.625, 0.1386], ["Si", 0.375, 0.875, 0.1386], ["Si", 0.625, 0.125, 0.1386], ["Si", 0.875, 0.375, 0.1386], ["Si", 0.625, 0.625, 0.1386], ["Si", 0.875, 0.875, 0.1386], ["Si", 0.003, 0.0003, 0.0949], ["Si", 0.2498, 0.2496, 0.0906], ["Si", 0.0011, 0.5011, 0.0896], ["Si", 0.2485, 0.7483, 0.0938], ["Si", 0.5015, 0.0005, 0.0907], ["Si", 0.75, 0.2506, 0.0924], ["Si", 0.5044, 0.5006, 0.0924], ["Si", 0.7506, 0.7433, 0.0907], ["Si", 0.1284, 0.3769, 0.0425], ["Si", 0.3768, 0.1277, 0.0423], ["Si", 0.1239, 0.8756, 0.0489], ["Si", 0.3764, 0.627, 0.0488], ["Si", 0.631, 0.3791, 0.0442], ["Si", 0.8791, 0.1222, 0.0499], ["Si", 0.6256, 0.8693, 0.0458], ["Si", 0.8781, 0.625, 0.0394], ["Si", 0.9901, 0.2512, 0.0015], ["Si", 0.2676, 0.9735, 0.0019], ["Si", 0.9787, 0.7874, 0.9994], ["Si", 0.2746, 0.4927, 0.9998], ["Si", 0.4809, 0.2831, 0.9999], ["Si", 0.7663, 0.988, 0.005], ["Si", 0.4782, 0.7649, 0.0005], ["Si", 0.7816, 0.4677, 0.994], ["O", 0.342, 0.2278, 0.7195], ["O", 0.3305, 0.0157, 0.8756], ["Be", 0.8878, 0.8324, 0.5254], ["O", 0.995, 0.9972, 0.8954], ["Be", 0.6601, 0.1913, 0.8005], ["O", 0.7638, 0.8987, 0.8838], ["Be", 0.1055, 0.2198, 0.6325], ["O", 0.6712, 0.5053, 0.7843], ["Be", 0.9908, 0.0934, 0.6982], ["Be", 0.9699, 0.4392, 0.7296], ["Be", 0.4417, 0.1522, 0.6927], ["O", 0.3943, 0.257, 0.8762], ["Be", 0.9288, 0.6327, 0.8258], ["O", 0.1544, 0.9091, 0.578], ["Be", 0.8273, 0.3375, 0.9272], ["O", 0.3748, 0.8732, 0.9873], ["O", 0.7513, 0.2267, 0.6657], ["O", 0.1942, 0.3188, 0.6497], ["Be", 0.9475, 0.544, 0.6717], ["O", 0.8892, 0.4239, 0.6487], ["Be", 0.1733, 0.0387, 0.5947], ["Be", 0.8189, 0.052, 0.7976], ["Be", 0.6001, 0.7743, 0.7482], ["Be", 0.2789, 0.9244, 0.9112], ["Be", 0.6536, 0.8661, 0.5505], ["Be", 0.926, 0.4259, 0.5997], ["O", 0.2482, 0.0277, 0.6437], ["Be", 0.9689, 0.4746, 0.8709], ["O", 0.0679, 0.7116, 0.732], ["Be", 0.4347, 0.8506, 0.5912], ["Be", 0.7518, 0.5443, 0.6058], ["Be", 0.4666, 0.351, 0.9149], ["O", 0.4709, 0.5292, 0.7298], ["O", 0.9626, 0.3435, 0.7677], ["Be", 0.7492, 0.449, 0.8226], ["Be", 0.4713, 0.2794, 0.6021], ["Be", 0.1779, 0.5053, 0.9058], ["O", 0.117, 0.1183, 0.4785], ["O", 0.8773, 0.894, 0.9854], ["Be", 0.4388, 0.1039, 0.8842], ["Be", 0.6715, 0.0035, 0.8693], ["O", 0.9748, 0.7725, 0.8576], ["O", 0.6821, 0.0468, 0.8186], ["Be", 0.2274, 0.0626, 0.8411], ["Be", 0.1803, 0.605, 0.8184], ["Be", 0.6465, 0.1529, 0.9314], ["Be", 0.7401, 0.1268, 0.5529], ["O", 0.8598, 0.038, 0.7004], ["O", 0.8765, 0.3912, 0.481], ["Be", 0.9054, 0.6755, 0.5975], ["O", 0.4668, 0.9699, 0.783], ["O", 0.4775, 0.0215, 0.6835], ["Be", 0.7554, 0.5887, 0.7512], ["O", 0.7088, 0.2253, 0.5084], ["O", 0.121, 0.8558, 0.6689], ["Be", 0.9812, 0.6856, 0.9121], ["Be", 0.1746, 0.0047, 0.7676], ["O", 0.0406, 0.1885, 0.9536], ["Be", 0.5298, 0.0641, 0.5585], ["Be", 0.3891, 0.8792, 0.7544], ["Be", 0.3017, 0.4461, 0.7861], ["Be", 0.8626, 0.2556, 0.7885], ["Be", 0.7897, 0.8088, 0.7984], ["O", 0.8546, 0.1531, 0.5829], ["Be", 0.1941, 0.708, 0.9419], ["O", 0.9806, 0.9239, 0.5038], ["O", 0.6348, 0.8372, 0.6563], ["Be", 0.0833, 0.8288, 0.5451], ["Be", 0.4054, 0.536, 0.8577], ["O", 0.2795, 0.1126, 0.7926], ["O", 0.6221, 0.6097, 0.4815], ["O", 0.6428, 0.7974, 0.8043], ["Be", 0.9089, 0.8913, 0.8822], ["Be", 0.9392, 0.4517, 0.5327], ["O", 0.2725, 0.6745, 0.6993], ["Be", 0.3075, 0.2651, 0.6699], ["O", 0.5139, 0.2083, 0.7992], ["O", 0.1146, 0.9762, 0.8193], ["O", 0.9093, 0.1431, 0.8273], ["O", 0.8684, 0.7946, 0.7001], ["Be", 0.7571, 0.361, 0.6508], ["Be", 0.5316, 0.4935, 0.6228], ["Be", 0.5853, 0.9319, 0.6882], ["O", 0.4892, 0.3941, 0.5005], ["O", 0.4356, 0.993, 0.5888], ["O", 0.4563, 0.7579, 0.7448], ["Be", 0.253, 0.2249, 0.7609], ["Be", 0.4517, 0.3032, 0.8288], ["O", 0.7532, 0.307, 0.8255], ["O", 0.9857, 0.3477, 0.5642], ["O", 0.3757, 0.3865, 0.9837], ["O", 0.6692, 0.6682, 0.7175], ["O", 0.2334, 0.5727, 0.955], ["O", 0.5101, 0.6209, 0.6456], ["O", 0.9836, 0.6552, 0.6423], ["O", 0.3324, 0.7866, 0.6202], ["O", 0.8567, 0.923, 0.7809], ["Be", 0.1708, 0.5881, 0.5198], ["Be", 0.315, 0.4922, 0.5885], ["O", 0.7528, 0.6772, 0.6221], ["Be", 0.4239, 0.0978, 0.7895], ["Be", 0.7425, 0.7492, 0.6736], ["Be", 0.1857, 0.9822, 0.6905], ["O", 0.2536, 0.9042, 0.7379], ["Be", 0.3206, 0.6644, 0.6477], ["O", 0.4337, 0.417, 0.5982], ["Be", 0.0263, 0.0742, 0.8497], ["Be", 0.7719, 0.5818, 0.9014], ["O", 0.6513, 0.6687, 0.8842], ["O", 0.7638, 0.178, 0.7595], ["O", 0.8416, 0.6939, 0.9245], ["O", 0.2772, 0.2848, 0.5055], ["Be", 0.5328, 0.6173, 0.9126], ["Be", 0.7773, 0.1508, 0.7087], ["O", 0.2798, 0.5115, 0.5376], ["Be", 0.0659, 0.2756, 0.9072], ["O", 0.6578, 0.9155, 0.7346], ["O", 0.0594, 0.7524, 0.9537], ["Be", 0.8364, 0.239, 0.8645], ["O", 0.2605, 0.5542, 0.8627], ["O", 0.2542, 0.5696, 0.7702], ["O", 0.9428, 0.3361, 0.8877], ["O", 0.2662, 0.7855, 0.9078], ["O", 0.8647, 0.5323, 0.5714], ["Be", 0.1751, 0.4562, 0.659], ["O", 0.6876, 0.0664, 0.9708], ["O", 0.8811, 0.3487, 0.9821], ["O", 0.4331, 0.4374, 0.8109], ["O", 0.2058, 0.342, 0.7868], ["Be", 0.213, 0.8649, 0.6241], ["O", 0.5228, 0.6931, 0.9563], ["O", 0.0433, 0.5286, 0.5038], ["O", 0.4839, 0.4834, 0.8996], ["O", 0.6651, 0.4431, 0.6247], ["Be", 0.0948, 0.8332, 0.8329], ["Be", 0.1618, 0.5989, 0.7262], ["Be", 0.396, 0.0456, 0.6352], ["Be", 0.8201, 0.9193, 0.7271], ["O", 0.879, 0.5485, 0.7217], ["O", 0.8502, 0.6844, 0.7845], ["O", 0.546, 0.2105, 0.568], ["O", 0.1083, 0.068, 0.7252], ["Be", 0.5335, 0.487, 0.7733], ["O", 0.2487, 0.5463, 0.6293], ["Be", 0.9265, 0.6946, 0.7377], ["Be", 0.0036, 0.7686, 0.6748], ["Be", 0.8597, 0.1647, 0.636], ["O", 0.0879, 0.4868, 0.7008], ["O", 0.2024, 0.9987, 0.9511], ["Be", 0.185, 0.7896, 0.7129], ["Be", 0.5761, 0.7183, 0.8417], ["O", 0.1993, 0.747, 0.8242], ["O", 0.7512, 0.7997, 0.5134], ["O", 0.7518, 0.4728, 0.9385], ["O", 0.9898, 0.1822, 0.658], ["Be", 0.3484, 0.3985, 0.5166], ["Be", 0.6044, 0.7354, 0.6204], ["Be", 0.2467, 0.2656, 0.8813], ["Be", 0.0745, 0.3977, 0.7941], ["O", 0.5548, 0.7858, 0.5734], ["Be", 0.2998, 0.715, 0.8616], ["O", 0.4178, 0.2079, 0.6435], ["O", 0.0401, 0.5579, 0.9039], ["Be", 0.9849, 0.2066, 0.5695], ["Be", 0.5478, 0.6098, 0.6968], ["O", 0.6686, 0.0045, 0.5544], ["O", 0.1423, 0.1674, 0.8701], ["O", 0.7596, 0.2236, 0.9091], ["O", 0.5351, 0.2585, 0.9484], ["Be", 0.7394, 0.7719, 0.9044], ["Be", 0.5565, 0.2369, 0.5166], ["Be", 0.6081, 0.9474, 0.7859], ["O", 0.4438, 0.6794, 0.8512], ["O", 0.5689, 0.0699, 0.8947], ["Be", 0.3696, 0.6393, 0.7387], ["O", 0.3662, 0.8863, 0.4819], ["O", 0.8372, 0.532, 0.8542], ["O", 0.4987, 0.0932, 0.5015], ["O", 0.9595, 0.7628, 0.5607], ["O", 0.046, 0.5275, 0.8172], ["Be", 0.077, 0.0582, 0.9317], ["O", 0.1817, 0.3608, 0.9092], ["O", 0.1098, 0.1574, 0.585], ["O", 0.1815, 0.7325, 0.5101]]}, "definitions": "The barrier for holes is the channel's valence edge less the insulator's, and that for electrons is the insulator's conduction edge less the channel's. By our own rule, the glass's valence edge passes over one filled level for every 20 anions, which in oxides usually puts it 0.2 to 0.7 eV under the highest, and with nitrogen can put it further. Its conduction edge passes over up to as many empty levels that are spread over fewer than ten atoms.", "run_times": ["r²SCAN and HSE06 on the channel's crystal in our DFT code (8 atoms): 26 s on 16 vCPUs (Intel Xeon).", "melt, quench and vibrations of the glass with PET-MAD, 6 runs (152 atoms): 3,662 to 5,825 s each on 4 vCPUs (AMD EPYC).", "r²SCAN relaxation of the glass in our DFT code, 6 runs (152 atoms): 61 to 230 s each on 16 vCPUs (AMD EPYC, Intel Xeon).", "levels of the glass in our DFT code, once with HSE06 and twice with dielectric-dependent PBE0, 6 runs (152 atoms): 126 to 235 s each on 16 vCPUs (AMD EPYC, Intel Xeon).", "melt and quench of the insulator on the channel with PET-MAD, 10 runs (272 atoms): 765 to 1,690 s each on 16 vCPUs (AMD EPYC, Intel Xeon).", "r²SCAN relaxation of the stack in our DFT code, 10 runs (272 atoms): 64 to 218 s each on 16 vCPUs (AMD EPYC)."]}